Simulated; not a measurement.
{"formula": "Mg2Rh3As", "space_group": "R-3m", "property": "electric field gradients and quadrupole couplings", "method": {"name": "r²SCAN", "program": "dft", "known_error": "In our tests on 74 crystals, 83 quadrupole couplings of various elements lay typically 10% from the measured ones, and within 25% four times in five, though small ones can be far off."}, "notes": ["The gradients are for atoms at rest. Vzz is the tensor's principal value of largest size. A coupling is the size of eQVzz/h, for the isotope's tabulated quadrupole moment Q (Stone, IAEA, INDC(NDS)-0833, 2021)."], "caution": "Some of these results are doubtful; see the notes after them.", "structure": {"cell": {"a": 5.408, "c": 11.21}, "sites": [["Mg", "6c", 0, 0, 0.3738], ["Rh", "9d", 0.5, 0, 0.5], ["As", "3a", 0, 0, 0]], "relaxed_in": "r²SCAN", "starting_structure": "a calculated one from the Alexandria database"}, "values": {"sites": {"Mg": {"Vzz_1e21_V_per_m2": -1.07, "asymmetry": 0.0, "isotope": "25Mg", "quadrupole_coupling_size_MHz": 5.17, "highest_NQR_line_MHz": 1.55}, "Rh": {"Vzz_1e21_V_per_m2": -7.03, "asymmetry": 0.21}, "As": {"Vzz_1e21_V_per_m2": -11.7, "asymmetry": 0.0, "Vzz_axis": "along c", "isotope": "75As", "quadrupole_coupling_size_MHz": 87.9, "highest_NQR_line_MHz": 44.0}}}, "ground_state": {"method": "r²SCAN", "program": "dft", "energy_above_hull_meV_per_atom": 70, "magnetic_order": "none"}, "notes_on_the_results": {"notes": ["By Löwdin's projections, As's p orbital along the axis of Vzz holds 1.24 electrons, and the two across it 1.22 each on average. These counts move charge from anions to cations, so they compare only between sites with like neighbours, and to about 0.03 electron. In our tests an imbalance of under 0.2 electron followed the gradient poorly.", "At Mg and Rh, a coarser mesh of k-points may change the gradient by up to a quarter, or by 0.04 × 10²¹ V/m² where it is small."]}, "run_times": {"this_property": ["r²SCAN single point with electric field gradients (6 atoms, 17×17×17 k-mesh): 11 s on 16 vCPUs (AMD EPYC).", "r²SCAN single point with electric field gradients (6 atoms, 13×13×13 k-mesh): 17 s on 4 vCPUs (AMD EPYC).", "r²SCAN single point (6 atoms, 10×10×10 k-mesh): 13 s on 4 vCPUs (AMD EPYC).", "Together these used 4.9 vCPU-minutes."]}}